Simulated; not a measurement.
{"formula": "CsDyZnTe3", "space_group": "Cmcm", "property": "Bader charges", "method": {"name": "r²SCAN+rVV10, with Bader's analysis of the density", "program": "our DFT code", "known_error": "In our tests on ten compounds of lanthanides with 4f in the core, our DFT code's charge on the lanthanide was 0.03 to 0.08 e higher than VASP's, and no other element's differed by more."}, "notes": ["Sites are numbered by element in the order of the structure's list, and are given only where an element's atoms differ by 0.05 e or more.", "A Bader charge is not an oxidation state: in a salt it's usually smaller, and in an alloy it also counts how the atoms share the space.", "Our own script averages the atoms' charges, and gives any maximum of the density on a bond between two like atoms of a non-metal or metalloid to those atoms.", "The values leave out spin–orbit coupling.", "The remaining notes are on the crystal's structure and ground state.", "Dy is calculated as trivalent, with its 4f electrons held in the core, so their moment and levels are left out. Its PAW file is pslibrary's, regenerated with an added f projector that was set by agreement with VASP.", "The gap in r²SCAN+rVV10 is typically 20 to 30% too narrow, by our tests.", "With spin–orbit coupling a gap in r²SCAN+rVV10 is usually too narrow, so it needn't be nearer the real one than the gap without.", "The ground state's values with spin–orbit coupling are our DFT code's without it, plus the changes that VASP finds in r²SCAN, since our DFT code can't add it with our PAW files that hold 4f electrons in the core."], "caution": "The crystal's structure or ground state is in some doubt; see the notes after the results.", "structure": {"cell": {"a": 4.376, "b": 16.74, "c": 11.604}, "sites": [["Cs", "4c", 0, 0.2556, 0.25], ["Dy", "4a", 0, 0, 0], ["Zn", "4c", 0, 0.5402, 0.25], ["Te", "4c", 0, 0.9419, 0.25], ["Te", "8f", 0, 0.377, 0.557]], "relaxed_in": "r²SCAN+rVV10", "starting_structure": "a measured one from the Crystallography Open Database"}, "values": {"mean_charges_e": {"Cs": 0.78, "Dy": 1.79, "Zn": 0.53, "Te": -1.03}, "charges_of_unlike_sites_e": {"Te1": -1.0, "Te2": -1.05}, "mean_basin_volumes_Å3": {"Cs": 38.9, "Dy": 17.5, "Zn": 16.4, "Te": 46.6}}, "ground_state": {"method": "r²SCAN+rVV10", "program": "our DFT code", "energy_above_hull_meV_per_atom": 0, "magnetic_order_without_4f_moments": "none"}, "notes_on_the_results": {"notes": ["The remaining notes are on the crystal's structure and ground state.", "The ground state's band edges weren't searched for again with spin–orbit coupling, so its gap with that may be too wide."]}, "run_times": {"this_property": ["Our DFT code, r²SCAN+rVV10 single point with Bader charges (12 atoms, 120 k-points): 44 s on 4 vCPUs (AMD EPYC)."]}}